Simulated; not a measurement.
{"formula": "CrB2", "space_group": "P6/mmm", "property": "core-level shift in X-ray photoemission", "of": {"line": "Cr 2p", "reference": "chromium, in space group 229"}, "method": {"name": "r²SCAN without spin–orbit coupling, with a core electron lifted to the Fermi level on one atom in a supercell of 48 atoms, and the valence electrons relaxed (ΔSCF). Our own script subtracts the reference crystal's result", "program": "VASP 6.6.1", "known_error": "Our only tests on magnets were ten lines of Fe, Co, Ni, NiO, Co₃Sn₂S₂, CuBi₂O₄ and VN (to which r²SCAN gives moments), of which divalent Cu's lay 1.5 eV below the measured one, and the others from 0.7 below to 0.4 above, while in ionic oxides without moments most lines were about 1 eV too high. Those tests didn't try a hole again from a larger moment. The reference was allowed no moments, and allowing them could change this shift."}, "notes": ["A positive shift is a higher binding energy than the reference's. The initial-state part is from the level's depth in the ground state, and the screening part is positive where the hole is screened less well than in the reference. Satellites, vibrations and surfaces are left out.", "The reference was calculated at its measured structure.", "The remaining notes are on the crystal's structure and ground state.", "A non-collinear magnetic order, of which none was calculated, may be lower.", "r²SCAN can give a metal moments that are too large, or that the real one lacks, and can choose the wrong order."], "caution": "The crystal's structure or ground state is in some doubt; see the notes after the results.", "values": {"binding_energy_from_the_fermi_level_eV": 573.86, "binding_energy_shift_eV": null, "initial_state_part_eV": null, "screening_part_eV": null, "counted_from": "the Fermi level", "reference_counted_from": "the Fermi level"}, "structure": {"cell": {"a": 2.964, "c": 3.082}, "sites": [["Cr", "1a", 0, 0, 0], ["B", "2d", "1/3", "2/3", 0.5]], "relaxed_in": "r²SCAN", "starting_structure": "a measured one from the Crystallography Open Database"}, "ground_state": {"method": "r²SCAN", "program": "our DFT code", "energy_above_hull_meV_per_atom": 0, "magnetic_order": "antiferromagnetic"}, "notes_on_the_results": {"notes": ["The spins were started in the crystal's antiferromagnetic order. The reference, chromium, is calculated with no moments allowed, so any shift includes what the moments themselves do. Any shift or part of it that depends much on that choice is left out. The binding energy depends on it by as many eV as the shift does. The calculated moment on Cr, if it is real, would split the line into a multiplet. That is left out, since the level is averaged over both spins, so a spectrum's tallest peak may lie elsewhere. The hole changes its atom's valence moment from 1.9 to 2.9 μB. A real line then has satellites, and this is the energy of its best screened part.", "The level's depth is from the crystal's own cell, and the screening part from two runs of the supercell with the same settings, with the hole and without. There the hole's atom is a species of its own, and the others may have softer PAW files. A first run of the hole, continued from the ground state, lowered its atom's moment to 0.1 μB, so a second was minimised directly, from about 1.5 μB more than the atom has in the ground state, on another patched build of the same VASP. That one is 0.70 eV lower, and is the one taken. The times include both. No other start was tried.", "The remaining notes are on the crystal's structure and ground state.", "In its magnetic order, a distortion strains the crystal by up to 0.5%, which is averaged out in the structure that is given."]}, "run_times": {"this_property": ["VASP, r²SCAN ground state with its core levels, 2 runs: 15 s (1 atom, 26×26×26 k-mesh) and 83 s (6 atoms, 1,848 k-points, spin-polarised) on 16 vCPUs.", "VASP, r²SCAN ΔSCF core-level binding energy from a ground state and a core-hole run, 2 runs (4×4×4 k-mesh): 8.5 min (32 atoms) and 17 min (48 atoms, spin-polarised) on 16 vCPUs (AMD EPYC).", "VASP, r²SCAN core-hole run by direct minimisation (48 atoms, 4×4×4 k-mesh, spin-polarised): 28 min on 16 vCPUs (AMD EPYC).", "Together these used 15 vCPU-hours.", "Its runs, timed or not, include those on its reference."]}}